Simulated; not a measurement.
{"formula": "KNaCo2Br8", "space_group": "P1", "property": "refractive index and optical absorption", "method": {"name": "r²SCAN+U+rVV10 by independent particles, moved to HSE06's gap, without excitons, local fields, phonons or spin–orbit coupling", "program": "dft", "known_error": "We have no test on magnets, and in our tests on 54 other crystals with direct gaps over 1.2 eV, it missed the refractive index measured below the gap by 3% on average."}, "notes": ["In a magnet one shift for all transitions is crude, and those within an ion's own shell, which colour many such crystals, are missing.", "The onsets share the error of HSE06's gap. In our tests on 44 magnetic insulators of 3d metals, HSE06 missed the measured gap, mostly an edge of absorption, by 0.7 eV on average, and was usually too wide.", "The remaining notes are on the crystal's structure and ground state.", "In our tests on five chlorides and bromides, the gap in r²SCAN with a U was up to 1.5 eV too narrow.", "r²SCAN+U+rVV10 can choose the wrong magnetic order, or give one to a crystal that really has none.", "With a U, an order of the d orbitals can distort a crystal far more than it really does."], "caution": "Some of these results are doubtful; see the notes after them.", "structure": {"cell": {"a": 6.621, "b": 6.721, "c": 10.066, "alpha": 90.93, "beta": 107.74, "gamma": 118.82}, "sites": [["K", "1a", 0, 0, 0], ["Na", "1a", 0.0168, 0.5073, 0.4998], ["Co", "1a", 0.5175, 0.7742, 0.2391], ["Co", "1a", 0.5203, 0.2763, 0.7579], ["Br", "1a", 0.1259, 0.2226, 0.6967], ["Br", "1a", 0.2475, 0.4501, 0.3064], ["Br", "1a", 0.37, 0.7246, 0.9936], ["Br", "1a", 0.48, 0.9331, 0.6693], ["Br", "1a", 0.5389, 0.1165, 0.3136], ["Br", "1a", 0.713, 0.3788, 0.0023], ["Br", "1a", 0.7749, 0.591, 0.6766], ["Br", "1a", 0.9101, 0.8234, 0.3275]], "relaxed_in": "r²SCAN+U+rVV10 (U = 2.3 eV on Co)", "starting_structure": "a calculated one from the Alexandria database"}, "values": {"refractive_index_at_long_wavelengths": 2.03, "electronic_permittivity": 4.1, "refractive_index_at_589_nm": 2.58, "refractive_index_at_589_nm_by_polarisation": {"at 60° from a": 2.41, "at 30° from c": 2.5, "at 32° from a": 2.81}, "birefringence_at_long_wavelengths": 0.028, "birefringence_at_589_nm": 0.402, "abbe_number": null, "onset_of_direct_absorption_at_1_per_μm_eV": 2.1, "onset_above_band_gap_eV": 0.01, "onset_of_direct_absorption_at_10_per_μm_eV": 2.33, "direct_absorption_at_589_nm_per_μm": 1.3, "efficiency_of_an_ideal_solar_cell_0.5_μm_thick_by_direct_absorption_percent": 20.5}, "ground_state": {"method": "r²SCAN+U+rVV10", "program": "dft", "energy_above_hull_meV_per_atom": 146, "magnetic_order": "antiferromagnetic"}, "notes_on_the_results": {"notes": ["Every transition is moved up by 1.03 eV, which makes the least direct gap 2.09 eV, as in HSE06. That is also its band gap.", "The transition across r²SCAN+U+rVV10's least direct gap is weak: its Kane energy 2|p|²/m is 0.05 eV, as a mean over polarisations. No transition at that point up to 3.0 eV higher has a mean Kane energy of 1 eV.", "The polarisations' onsets lie close together: their spread, from where one reaches 1 per μm to where all do, is 0.07 eV.", "Up to 9 eV, the mean ε₂, smoothed by 0.1 eV, has peaks of 4.6 at 2.7 eV, 1.4 at 5.8 eV, 1.0 at 6.5 eV and 1.2 at 7.3 eV.", "Light of 589 nm lies above the direct gap, so the index there is the real part of a complex one, which we haven't tested and which can change fast with the wavelength. The mean index rises by 0.2340 from 656 to 486 nm, for an Abbe number of 6.8, which doesn't count, since the crystal absorbs at or near those wavelengths.", "Sunlight (AM1.5G) offers 12.7 mA/cm² above the band gap of 2.09 eV, of which a film 500 nm thick on a mirror, with no reflection at its front, absorbs 12.4. With only the radiative loss of a perfect absorber with that gap, a film's efficiency would be 20.5%.", "The remaining notes are on the crystal's structure and ground state.", "The crystal's relaxation began in space group R-3 with 12 atoms in the primitive cell, and didn't keep that symmetry."]}, "run_times": {"this_property": ["HSE06 single point with band energies (24 atoms, 12 k-points, bands at 5 k-points, spin-polarised): 48 s on 32 vCPUs (AMD EPYC).", "r²SCAN+U+rVV10 single point with independent-particle optics (24 atoms, 54 k-points, 256 bands, k·p interpolation between the k-points, spin-polarised): 2.5 min on 16 vCPUs (AMD EPYC).", "r²SCAN+U+rVV10 single point with independent-particle optics (24 atoms, 54 k-points, 1 k-point for the optics, 58 empty bands, spin-polarised): 2.1 min on 16 vCPUs (AMD EPYC).", "Together these used 1.7 vCPU-hours."]}}